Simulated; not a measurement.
{"formula": "SiS2", "space_group": "P2_1/c", "property": "large polarons", "method": {"name": "r²SCAN, by Fröhlich's model and Feynman's solution of it, from the band masses, the Born charges and the vibrations at Γ", "program": "dft", "known_error": "In our tests on six simple semiconductors and halides, the electrons' coupling lay within 20% of the value that follows from measurements in five (listed by Devreese, arXiv:cond-mat/0004497) and was half of it in CuCl (whose measured phonon we took from memory), and holes, edges of d or f bands and compounds of Pb, Bi or Po weren't tested."}, "notes": ["Masses are in electron masses, at the polar phonons' energy from each band edge, and α is the Fröhlich coupling. The model leaves out short-range forces, which can trap a carrier whatever its α.", "Here k is in the reciprocal vectors of the cell that is given.", "The remaining notes are on the crystal's structure and ground state.", "The gap in r²SCAN is typically 20 to 30% too narrow, by our tests."], "caution": "The crystal's structure or ground state is in some doubt; see the notes after the results.", "structure": {"cell": {"a": 7.39, "b": 7.52, "c": 15.081, "beta": 101.89}, "sites": [["Si", "4e", 0.0591, 0.1406, 0.3365], ["Si", "4e", 0.1966, 0.1294, 0.6645], ["Si", "4e", 0.3653, 0.1295, 0.0009], ["S", "4e", 0.0863, 0.611, 0.9036], ["S", "4e", 0.0894, 0.1276, 0.921], ["S", "4e", 0.2242, 0.6228, 0.2308], ["S", "4e", 0.2554, 0.1409, 0.2495], ["S", "4e", 0.4054, 0.1372, 0.5843], ["S", "4e", 0.4143, 0.6184, 0.5713]], "relaxed_in": "r²SCAN", "starting_structure": "a calculated one from the Materials Project"}, "values": {"electron_frohlich_coupling": 1.2, "electron_polaron_binding_meV": 68, "electron_polaron_mass_m_e": null, "hole_frohlich_coupling": null, "hole_polaron_binding_meV": null, "hole_polaron_mass_m_e": null, "mean_longitudinal_polar_phonon_meV": 57}, "ground_state": {"method": "r²SCAN", "program": "dft", "energy_above_hull_meV_per_atom": 18, "magnetic_order": "none"}, "notes_on_the_results": {"notes": ["ε∞ is 4.46 and ε₀ is 6.06, and 1/ε∞ − 1/ε₀, as a mean over directions, is 0.0592. The longitudinal polar modes that screen most lie between 28 and 77 meV.", "Electrons, at Γ: the conductivity mass is 1.1, and α uses ⟨√m⟩² = 1.6. Summed over the polar modes, α is 1.20, and with a mean phonon of 56 meV the length √(ħ/2mω) is 6.6 Å. The polaron is bound by 67.7 meV, and its mass is 1.5. With the band's anisotropy, the coupling adds to the polaron's mass, to first order, as α = 1.70 would in a round band. By direction and band, the masses run from about 0.60 to 55 or more, so one mass stands for them only roughly. By another interpolation of the bands, summed over the whole zone with any other valleys, the conductivity mass is about 0.99 instead, so the polaron's mass counts as no value.", "Holes, at Γ: the conductivity mass is 5.4, and α uses ⟨√m⟩² = 5.1. Summed over the polar modes, α is 2.11, and with a mean phonon of 57 meV the length √(ħ/2mω) is 3.6 Å. The polaron is bound by 123 meV, and its mass is 8.6. With the band's anisotropy, the coupling adds to the polaron's mass, to first order, as α = 2.41 would in a round band. By direction and band, the masses run from about 1.5 to 19 or more, so one mass stands for them only roughly. So heavy a carrier, with so short a length, may really be a small polaron, which this model doesn't describe. Many carriers would lie further from the edge than the band was followed, so the conductivity mass and the polaron's mass are rough. The band is no ellipsoid, and by a rough estimate its warping could change the polaron's mass by over a fifth. None of these numbers for the holes counts as a value, since in some directions their band turns back short of the energy at which its mass is fitted, so that the fitted masses jump from one direction to the next, and since in r²SCAN another valley at a point near k = (0.5, 0.26, 0), or a flat stretch of the band, lies within 0.05 eV of their edge, and the model leaves that out.", "Each band within 0.12 eV of an edge is calculated out to 0.4 Å⁻¹ from it, and interpolated smoothly between the calculated directions. The conductivity mass is from the carriers' mean squared speed in those bands, by Boltzmann's weights. Their kT is set to two fifths of the phonons' energy, so that a parabolic band's current would be carried at that energy.", "For the coupling and the range of masses, a band is taken as a parabola in each direction, which understates α and the polaron's mass where it flattens further out. Where it doesn't reach the phonons' energy, the parabola is fitted where it comes nearest to that, and is rough. In the coupling, a split-off band counts by its Boltzmann factor at 300 K, or is left out if it's over 0.04 eV away and flat in some direction. A polaron's mass is the conductivity mass times the factor that Feynman's whole solution gives for the ellipsoid that best fits its band.", "The remaining notes are on the crystal's structure and ground state.", "The crystal lies 18 meV per atom above another structure of this formula, one built by analogy with a form of GeS₂, in space group P2_1/c too, whose strongest bonds, judged by their lengths, form layers.", "Another structure of this formula, a measured one (COD 1010272) in space group Ibam, whose strongest bonds, judged by their lengths, form chains, lies 16 meV per atom below the crystal."]}, "run_times": {"this_property": ["r²SCAN DFPT Γ-point phonons, permittivity and Born charges with their ground state (36 atoms, 12 k-points, further k-points of its own for the field's response): 2.0 min on 16 vCPUs (AMD EPYC).", "r²SCAN single point with band energies, 3 runs (36 atoms, 12 k-points): from 15 s (bands at 15 k-points) to 95 s (bands at 169 k-points) on 16 vCPUs, summing to 2.9 min.", "Together these used 79 vCPU-minutes."]}}